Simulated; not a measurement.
{"formula": "TiRhAu", "space_group": "Imm2", "property": "plasma frequency and Fermi velocity", "method": {"name": "r²SCAN", "program": "The DFT code and BoltzTraP2 26.3.1", "known_error": "In our tests on 28 metals, its plasma frequencies missed the measured ones by 13% in the median and were mostly too high, most of all in the magnets Fe and FeSn, at 1.7 and 2.6 times the measured."}, "notes": ["BoltzTraP2 interpolated the bands from 674 irreducible k-points. The sums over the Fermi surface are at 300 K, without spin–orbit coupling. The plasma frequency is Drude's, unscreened. All electrons are taken to have one mean free path λ, which isn't calculated. Correlations that make electrons heavier are left out."], "structure": {"cell": {"a": 3.093, "b": 3.399, "c": 8.94}, "sites": [["Ti", "2a", 0, 0, 0], ["Rh", "2a", 0, 0, 0.3677], ["Au", "2a", 0, 0, 0.6781]], "relaxed_in": "r²SCAN", "starting_structure": "a calculated one from the Alexandria database"}, "values": {"plasma_frequency_eV": 3.69, "rms_fermi_velocity_1e5_m_per_s": 4.24, "resistivity_times_mean_free_path_1e-16_ohm_m2": 16.7, "lowest_plasma_frequency_eV": 2.97, "highest_plasma_frequency_eV": 4.71, "resistivity_times_mean_free_path_along_best_axis_1e-16_ohm_m2": 10.6, "resistivity_times_mean_free_path_along_worst_axis_1e-16_ohm_m2": 24.5}, "ground_state": {"method": "r²SCAN", "program": "dft", "energy_above_hull_meV_per_atom": 26, "magnetic_order": "none"}, "notes_on_the_results": {"notes": ["The plasma frequency is 4.71 eV along b, 3.15 along c and 2.97 along a, with a root mean square of 3.69. On their own k-mesh, these sums have 0.46 states per eV and atom at the Fermi level.", "The resistivity times λ is 10.6 × 10⁻¹⁶ Ω m² along b, 22.6 along a and 24.5 along c, with a harmonic mean of 16.7."]}, "run_times": {"this_property": ["r²SCAN single point with band energies, 3 runs (3 atoms, 972 k-points): from 14 s (bands at 258 k-points) to 19 s (bands at 674 k-points) on 4 vCPUs (AMD EPYC), summing to 49 s.", "BoltzTraP2, band interpolation and Boltzmann transport, 2 runs (3 atoms, 2 bands): 4 s (258 irreducible k-points) and 5 s (674 irreducible k-points) on 4 vCPUs (Intel Xeon).", "Together these used 3.9 vCPU-minutes."]}}